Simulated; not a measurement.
{"formula": "Ag3BO3", "space_group": "R-3c", "property": "phonon spectrum", "method": {"name": "harmonic phonons by finite displacements in r²SCAN", "program": "The DFT code for the forces and phonopy 4.13 for the interpolation, with our own scripts for the force constants and sums", "known_error": "In our tests of r²SCAN on insulators without moments, the highest optical frequency at Γ, without any longitudinal shift, was typically 1.3% from the measured one (91 crystals) and the entropy at 298 K 1.2% (62), with nine in ten within about 6 and 4%, but one soft polar mode was 30% too low."}, "notes": ["The force constants are from frozen waves at 4 distinct wavevectors, on a superlattice that is at least 14 Å across.", "The LO–TO splitting is from Born charges and ε∞ found by perturbation theory with r²SCAN.", "The optical frequencies at Γ are without the shift of the longitudinal modes.", "The sums over the modes are given whether or not the crystal survives to each temperature, and leave out anharmonicity and thermal expansion.", "An instability between the calculated wavevectors could be missed, as could a weak one to a uniform strain.", "The Debye temperature is that of a Debye spectrum with the same mean frequency, and can lie far from the usual one, which rests on the sound waves.", "The dispersion's lines are in the reciprocal axes of the conventional cell, and run from Γ up to the wave that doubles the primitive cell. A point with * is interpolated, which is least sure for the lowest branches, and can make a real mode imaginary. At ζ = 0 the longitudinal modes have their shift for that direction.", "Wavevectors q are in the reciprocal axes of the conventional cell.", "The remaining notes are on the crystal's structure and ground state.", "r²SCAN puts Cu's and Ag's filled d levels too high, so such a compound's gap is typically 0.8 to 1.5 eV too narrow, and can close."], "structure": {"cell": {"a": 9.93, "c": 13.399}, "sites": [["Ag", "36f", 0.0025, 0.4945, 0.1232], ["B", "12c", 0, 0, 0.1252], ["O", "36f", 0.0093, 0.143, 0.1247]], "relaxed_in": "r²SCAN", "starting_structure": "a measured one from the Crystallography Open Database"}, "values": {"has_imaginary_modes": false, "highest_frequency_cm-1": 1289, "optical_frequencies_at_gamma_cm-1": [34, 34, 47, 47, 47, 47, 51, 53, 53, 54, 59, 59, 60, 60, 67, 68, 69, 70, 70, 86, 86, 89, 89, 98, 98, 99, 99, 100, 104, 106, 106, 119, 119, 122, 128, 128, 163, 173, 173, 201, 204, 220, 220, 229, 229, 308, 308, 323, 323, 353, 354, 399, 399, 399, 399, 435, 449, 610, 610, 611, 611, 643, 643, 646, 646, 684, 697, 699, 720, 926, 934, 943, 944, 1216, 1216, 1220, 1220, 1238, 1238, 1238, 1238], "highest_longitudinal_frequency_at_gamma_cm-1": 1289, "frequencies_at_zone_boundary_cm-1": {"q = (0, 1/2, 1)": [20, 30, 32, 34, 35, 35, 41, 44, 47, 53, 54, 55, 60, 60, 63, 65, 65, 65, 72, 74, 74, 75, 81, 81, 84, 92, 92, 95, 98, 99, 101, 102, 121, 127, 130, 131, 136, 144, 150, 157, 164, 166, 184, 197, 199, 205, 216, 220, 321, 333, 342, 345, 348, 354, 386, 395, 404, 417, 428, 430, 611, 616, 624, 627, 627, 634, 642, 642, 679, 702, 703, 717, 935, 935, 937, 941, 1208, 1216, 1220, 1235, 1237, 1237, 1237, 1284], "q = (1/2, 0, 1/2)": [30, 30, 45, 45, 46, 46, 48, 48, 53, 53, 58, 58, 61, 61, 64, 64, 72, 72, 76, 76, 79, 79, 81, 81, 90, 90, 94, 94, 95, 95, 104, 104, 106, 106, 128, 128, 130, 130, 143, 143, 165, 165, 186, 186, 201, 201, 219, 219, 341, 341, 349, 349, 372, 372, 380, 380, 405, 405, 412, 412, 624, 624, 627, 627, 632, 632, 634, 634, 688, 688, 713, 713, 935, 935, 939, 939, 1214, 1214, 1228, 1228, 1230, 1230, 1265, 1265], "q = (0, 0, 3/2)": [39, 39, 39, 39, 45, 45, 53, 53, 53, 53, 62, 62, 71, 71, 71, 71, 75, 75, 77, 77, 77, 77, 88, 88, 88, 88, 89, 89, 99, 99, 99, 99, 119, 119, 133, 133, 144, 144, 164, 164, 172, 172, 172, 172, 185, 185, 185, 185, 355, 355, 355, 355, 370, 370, 370, 370, 398, 398, 419, 419, 625, 625, 625, 625, 632, 632, 632, 632, 686, 686, 714, 714, 936, 936, 938, 938, 1211, 1211, 1211, 1211, 1257, 1257, 1257, 1257]}, "dispersion_cm-1": {"(ζ, 0, 0)": {"ζ = 0": [0, 0, 0, 34, 34, 47, 47, 47, 48, 51, 53, 53, 55, 59, 59, 60, 61, 67, 68, 69, 70, 70, 86, 87, 89, 91, 98, 98, 99, 99, 100, 104, 106, 106, 119, 122, 128, 128, 129, 163, 173, 173, 201, 204, 220, 227, 229, 229, 308, 308, 323, 324, 353, 354, 399, 399, 399, 416, 435, 449, 610, 610, 611, 611, 643, 643, 646, 649, 684, 697, 699, 720, 926, 934, 943, 944, 1216, 1216, 1220, 1233, 1238, 1238, 1238, 1290], "ζ = 3/4*": [20, 32, 36, 41, 42, 42, 44, 52, 52, 55, 59, 60, 60, 62, 66, 68, 69, 74, 75, 78, 79, 81, 83, 85, 87, 90, 91, 95, 97, 98, 103, 103, 105, 117, 123, 139, 139, 148, 151, 152, 164, 167, 171, 181, 192, 205, 210, 216, 323, 339, 349, 358, 365, 374, 376, 385, 390, 405, 422, 429, 615, 621, 624, 629, 630, 631, 638, 640, 679, 701, 705, 717, 934, 935, 937, 941, 1209, 1213, 1218, 1223, 1235, 1246, 1249, 1275], "ζ = 3/2": [20, 30, 32, 34, 35, 35, 41, 44, 47, 53, 54, 55, 60, 60, 63, 65, 65, 65, 72, 74, 74, 75, 81, 81, 84, 92, 92, 95, 98, 99, 101, 102, 121, 127, 130, 131, 136, 144, 150, 157, 164, 166, 184, 197, 199, 205, 216, 220, 321, 333, 342, 345, 348, 354, 386, 395, 404, 417, 428, 430, 611, 616, 624, 627, 627, 634, 642, 642, 679, 702, 703, 717, 935, 935, 937, 941, 1208, 1216, 1220, 1235, 1237, 1237, 1237, 1284]}, "(ζ, ζ, 0)": {"ζ = 0": [0, 0, 0, 34, 34, 47, 47, 47, 48, 51, 53, 53, 55, 59, 59, 60, 61, 67, 68, 69, 70, 70, 86, 87, 89, 91, 98, 98, 99, 99, 100, 104, 106, 106, 119, 122, 128, 128, 129, 163, 173, 173, 201, 204, 220, 227, 229, 229, 308, 308, 323, 324, 353, 354, 399, 399, 399, 416, 435, 449, 610, 610, 611, 611, 643, 643, 646, 649, 684, 697, 699, 720, 926, 934, 943, 944, 1216, 1216, 1220, 1233, 1238, 1238, 1238, 1290], "ζ = 1/3*": [21, 29, 32, 38, 39, 39, 46, 47, 52, 56, 57, 59, 61, 61, 62, 64, 67, 68, 72, 74, 77, 79, 82, 84, 86, 88, 92, 94, 96, 97, 103, 103, 109, 118, 125, 131, 131, 141, 144, 149, 170, 175, 181, 187, 200, 204, 218, 218, 326, 338, 346, 359, 360, 362, 376, 382, 407, 414, 416, 423, 620, 621, 623, 624, 632, 635, 635, 639, 681, 701, 702, 718, 934, 937, 937, 940, 1211, 1217, 1220, 1226, 1232, 1242, 1246, 1285], "ζ = 1/2": [20, 30, 32, 34, 35, 35, 41, 44, 47, 53, 54, 55, 60, 60, 63, 65, 65, 65, 72, 74, 74, 75, 81, 81, 84, 92, 92, 95, 98, 99, 101, 102, 121, 127, 130, 131, 136, 144, 150, 157, 164, 166, 184, 197, 199, 205, 216, 220, 321, 333, 342, 345, 348, 354, 386, 395, 404, 417, 428, 430, 611, 616, 624, 627, 627, 634, 642, 642, 679, 702, 703, 717, 935, 935, 937, 941, 1208, 1216, 1220, 1235, 1237, 1237, 1237, 1284]}, "(0, 0, ζ)": {"ζ = 0": [0, 0, 0, 34, 34, 47, 47, 47, 47, 52, 53, 53, 55, 59, 59, 60, 60, 67, 68, 70, 70, 78, 86, 86, 89, 89, 98, 98, 99, 99, 100, 104, 106, 106, 119, 119, 128, 128, 163, 173, 173, 179, 201, 204, 220, 220, 229, 229, 308, 308, 323, 323, 353, 354, 399, 399, 399, 399, 444, 449, 610, 610, 611, 611, 643, 643, 646, 646, 695, 697, 699, 720, 926, 934, 943, 944, 1216, 1216, 1220, 1220, 1238, 1238, 1238, 1238], "ζ = 3/4*": [29, 29, 38, 41, 41, 42, 45, 45, 53, 53, 60, 61, 61, 61, 64, 64, 68, 72, 72, 72, 72, 82, 82, 87, 89, 89, 89, 99, 100, 100, 106, 107, 107, 112, 112, 129, 137, 137, 156, 171, 171, 176, 181, 183, 193, 193, 223, 223, 323, 323, 340, 340, 363, 383, 385, 385, 393, 393, 433, 439, 613, 613, 619, 619, 640, 640, 640, 640, 679, 702, 709, 715, 931, 934, 940, 943, 1210, 1210, 1220, 1220, 1234, 1234, 1260, 1260], "ζ = 3/2": [39, 39, 39, 39, 45, 45, 53, 53, 53, 53, 62, 62, 71, 71, 71, 71, 75, 75, 77, 77, 77, 77, 88, 88, 88, 88, 89, 89, 99, 99, 99, 99, 119, 119, 133, 133, 144, 144, 164, 164, 172, 172, 172, 172, 185, 185, 185, 185, 355, 355, 355, 355, 370, 370, 370, 370, 398, 398, 419, 419, 625, 625, 625, 625, 632, 632, 632, 632, 686, 686, 714, 714, 936, 936, 938, 938, 1211, 1211, 1211, 1211, 1257, 1257, 1257, 1257]}}, "density_of_states": {"bin_width_cm-1": 100, "percent_of_modes": [36, 18, 4, 10, 4, 0, 12, 3, 0, 5, 0, 0, 10]}, "mean_frequency_cm-1": 365, "mean_frequency_by_element_cm-1": {"Ag": 100, "B": 864, "O": 465}, "debye_temperature_of_the_mean_frequency_K": 701, "widest_gap_cm-1": 264, "branch_groups": [{"branches": 48, "range_cm-1": [0, 232], "kinetic_energy_percent": {"Ag": 71, "O": 27}}, {"branches": 12, "range_cm-1": [308, 449], "kinetic_energy_percent": {"O": 71, "B": 15, "Ag": 13}}, {"branches": 8, "range_cm-1": [610, 649], "kinetic_energy_percent": {"O": 92}}, {"branches": 4, "range_cm-1": [678, 720], "kinetic_energy_percent": {"B": 73, "O": 27}}, {"branches": 4, "range_cm-1": [926, 944], "kinetic_energy_percent": {"O": 100}}, {"branches": 8, "range_cm-1": [1208, 1289], "kinetic_energy_percent": {"B": 73, "O": 27}}], "zero_point_energy_meV_per_atom": 68.0, "vibrational_free_energy_meV_per_atom": {"50 K": 67, "100 K": 62, "200 K": 43, "298 K": 16, "600 K": -101, "1000 K": -311}, "vibrational_entropy_J_per_K_mol_atoms": {"50 K": 5.7, "100 K": 12.8, "200 K": 22.8, "298 K": 29.8, "600 K": 44.3, "1000 K": 56.1}, "isochoric_heat_capacity_J_per_K_mol_atoms": {"50 K": 8.1, "100 K": 12.3, "200 K": 16.4, "298 K": 18.8, "600 K": 22.4, "1000 K": 23.9}, "isochoric_specific_heat_at_298_K_J_per_g_K": 0.344, "mean_on_site_force_constant_N_per_m": {"Ag": 111, "B": 574, "O": 306}, "rms_displacement_along_one_axis_at_298_K_Å": {"Ag": 0.146, "B": 0.129, "O": 0.158}, "rms_displacement_along_one_axis_at_0_K_Å": {"Ag": 0.048, "B": 0.058, "O": 0.069}, "rms_displacement_by_axis_at_298_K_Å": {"Ag": {"c": 0.167, "perpendicular to c": 0.135}, "B": {"c": 0.136, "perpendicular to c": 0.125}, "O": {"c": 0.19, "perpendicular to c": 0.14}}}, "ground_state": {"method": "r²SCAN", "program": "dft", "energy_above_hull_meV_per_atom": 0, "magnetic_order": "none"}, "notes_on_the_results": {"notes": ["The zone's boundary is listed only where a wave doubles the cell. The softest mode there has 79% of its kinetic energy on Ag and 18% on O. O moves furthest."]}, "run_times": {"this_property": ["r²SCAN single point, 64 runs: from 22 s (28 atoms, 128 k-points) to 4.4 min (56 atoms, 64 k-points) on 16 vCPUs (AMD EPYC), summing to 2.5 h.", "r²SCAN DFPT permittivity and Born charges with their ground state (28 atoms, 80 k-points, further k-points of its own for the field's response): 1.7 min on 16 vCPUs (AMD EPYC).", "phonopy, phonon spectrum and thermal properties from given force constants (28 atoms): 10 s on 4 vCPUs (Intel Xeon).", "phonopy, phonon density of states from given force constants (28 atoms): 2 s on 4 vCPUs (AMD EPYC).", "phonopy, phonon dispersion from given force constants (28 atoms): 4 s on 4 vCPUs (Intel Xeon).", "Together these used 41 vCPU-hours."]}}